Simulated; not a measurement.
{"formula": "ZrNi5", "space_group": "F-43m", "property": "surface energy and work function", "of": {"face": "(1 1 1)", "terminations": ["Ni, with Ni at 0.46 Å and Zr at 0.96 Å beneath it as cut", "3 Ni, with Zr at 1.44 Å beneath it as cut"]}, "method": {"name": "r²SCAN on a slab", "program": "dft", "known_error": "In our r²SCAN tests on four faces of Fe and Ni, work functions were 0.25 to 1.0 eV too low, and Fe's mean surface energy matched measurement; other magnets' are untested."}, "notes": ["Those differ slightly, which adds to the error of any difference between the runs, and can by itself fail a check.", "The slab was started in the crystal's magnetic order, and no other was tried at the face.", "The surface stress is rough: in our test on one face of a metal, it went from 0.8 to 1.9 N/m with the mesh and the thickness.", "The moments are sizes, for each element's outermost atoms, however deep those lie. Each is within a sphere whose radius is about 0.4 of its atom's shortest bond, so a change in that bond at the face changes the value by that alone.", "The cut breaks 47.0 Ni–Ni (2.32 to 2.75 Å) and 20.9 Zr–Ni (2.76 to 2.88 Å) bonds per nm², for the two new faces together.", "The slab's two sides differ, so its energy and stress are their means, and any pair of numbers is in the order of the terminations.", "The slab is bare and stoichiometric. A learned potential (PET-OMat) chose its cut and starting positions, from which r²SCAN relaxed it, with its middle held. A reconstruction may have been missed, and no other thickness was tried.", "The remaining notes are on the crystal's structure and ground state.", "r²SCAN can give a metal moments that are too large, or that the real one lacks, and can choose the wrong order."], "values": {"mean_surface_energy_J_per_m2": 2.32, "work_function_eV": [4.68, 4.83], "mean_tensile_surface_stress_averaged_over_directions_N_per_m": 1.1, "outer_atoms_move_out_from_slab_middle_A": [{"Ni": -0.34}, {"Ni": -0.06}], "moment_within_spheres_of_topmost_atoms_μB": [{"Ni": 0.67}, {"Ni": 0.44}], "their_moment_within_spheres_in_the_crystal_μB": [{"Ni": 0.7}, {"Ni": 0.32}]}, "structure": {"cell": {"a": 6.647}, "sites": [["Zr", "4a", 0, 0, 0], ["Ni", "4c", 0.25, 0.25, 0.25], ["Ni", "16e", 0.6235, 0.6235, 0.6235]], "relaxed_in": "r²SCAN", "starting_structure": "a calculated one from the Materials Project", "slab": {"atoms": 18, "thickness_A": 11.5, "surface_cell": {"a": 4.7, "b": 4.7, "gamma": 120.0}}}, "ground_state": {"method": "r²SCAN", "program": "dft", "energy_above_hull_meV_per_atom": 0, "magnetic_order": "ferromagnetic"}, "notes_on_the_results": {"notes": ["Another cut of this face gives 2.4 J/m², as the mean of its two sides."]}, "run_times": {"this_property": ["The learned potential PET-OMat, first guess at the structure, which DFT may not use (6 atoms): 11 s on 4 vCPUs (Intel Xeon).", "The learned potential PET-OMat, screening and relaxations of candidate slabs, 3 runs (at most 96 atoms): from 50 s (1 face) to 2.5 min (7 faces) on 16 vCPUs (AMD EPYC), summing to 4.2 min.", "r²SCAN relaxation in a fixed cell (18 atoms, 64 k-points, spin-polarised, cell with vacuum, 4 steps): 1.9 min on 4 vCPUs (Intel Xeon 6975P-C).", "r²SCAN relaxation in a fixed cell, 4 runs (spin-polarised, cell with vacuum): from 1.7 min (24 atoms, 64 k-points, 4 steps) to 6.3 min (36 atoms, 40 k-points, 5 steps) on 16 vCPUs, summing to 13 min.", "r²SCAN single point, 2 runs (spin-polarised): 2.0 min (6 atoms, 2,448 k-points) and 7.6 min (18 atoms, 144 k-points, cell with vacuum) on 4 vCPUs.", "r²SCAN single point, 4 runs (spin-polarised): from 6 s (24 atoms, 144 k-points, cell with vacuum) to 11 s (36 atoms, 84 k-points, cell with vacuum) on one H100 GPU, summing to 31 s.", "r²SCAN single point, 3 runs (spin-polarised): from 90 s (48 atoms, 81 k-points, cell with vacuum) to 4.1 min (12 atoms, 1,428 k-points) on 16 vCPUs, summing to 8.3 min.", "r²SCAN single point (6 atoms, 2,880 k-points, spin-polarised): 11 min on 4 vCPUs (Intel Xeon 6975P-C).", "r²SCAN relaxation in a fixed cell (60 atoms, 24 k-points, spin-polarised, cell with vacuum, 5 steps): 7.9 min on 16 vCPUs (Intel Xeon).", "r²SCAN single point, 2 runs (spin-polarised): 3.7 min (60 atoms, 54 k-points, cell with vacuum) and 5.4 min (12 atoms, 1,512 k-points) on 16 vCPUs.", "Together these used 13 vCPU-hours and 31 s of an H100.", "These runs were for 6 cuts of its faces together."]}}